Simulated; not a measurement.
{"step": "CNH* → NH* + C*", "face": "NiSi(010)", "about": "Part of a network of reactions for the thermal atomic layer deposition of NiSi on itself. The slab was cut from the crystal at rev-vdW-DF2's lattice (a = 5.156, b = 3.364, c = 5.600 Å), and is 6.7 Å thick, with its lowest 40% of atoms held and Ni and Si outermost. In rev-vdW-DF2 its surface energy is 16% above that of the lowest face that was tried, (111), at chemical potentials midway between those of the film's equilibria with its two neighbouring solids. In rev-vdW-DF2's tests of this slab with Cl, CO and an adatom, a finer k-mesh than the energies' moved an energy of adsorption by up to 0.01 eV (0.9%), a wider cell (where the site was the same) by 0.05 eV (3.9%), and more held layers by 0.03 eV (2.3%), where the percentages are of those energies' mean size. Large adsorbates in the wide cell also shift the top atoms sideways, by up to 0.5 Å, which those tests don't cover. ", "method": "Plane-wave PAW DFT in our DFT code. rev-vdW-DF2 made the structures and vibrations, from starts that learned potentials proposed, and r²SCAN+rVV10, optB88-vdW and RPBE are single points on those structures. optB88-vdW is close kin to rev-vdW-DF2, so their agreement shows little, and RPBE has no dispersion, so it binds large fragments too weakly. A star marks what is adsorbed. Each fragment is alone in its cell on a clean face, where a film that grows is crowded and rough. Energies are electronic, with no zero-point energy unless they say so. The slab is Ni40Si40, with its lowest 32 atoms held, in a cell of 1.16 nm² by 22.5 Å, with a dipole correction. Its k-mesh is 2×2 shifted for structures and 3×3 shifted for energies, which are extrapolated from a Gaussian smearing of 0.2 eV. Each energy had a search for lower electronic states. rev-vdW-DF2's also tested for a magnet, and the other methods have spin only where it found one. Wavenumbers are with the slab held still, so by the reduced mass the stretch of a bond to one of its atoms is too low, by up to about half where that atom is much the lighter. Reactants and products are each at their lowest found, and apart, from runs that aren't among those timed here. Atoms count as bonded within 1.22 times the sum of their covalent radii plus 0.1 Å, and hollows of different stacking aren't told apart.", "search": "The learned potential PET-MAD began 18 scans and 40 guesses with the bonds half made, and refined the lowest, which it also tried at 24 other places. Another learned potential climbed from 32 copies of the lowest tops. DFT tried 2 of the lowest paths, and a lower one may exist. Moves between sites and conformers are taken to be faster than the step. One calculator jumped between all these structures, which is the likely cause of any warning on its trajectory's energy.", "known_errors": ["Against 15 barriers of small molecules on Ru, Rh, Ir and NiAl, derived from measurements (three are those of functionals that match molecular beams, one of them RPBE), the mean absolute error was 0.41 eV (46% of the mean size) in rev-vdW-DF2, 0.50 (55%) in r²SCAN+rVV10, 0.35 (39%) in optB88-vdW and 0.16 (18%) in RPBE. On average rev-vdW-DF2 put the 7 from the gas 0.56 eV (77%) too low, the 5 splittings on the surface 0.29 eV (31%) too low and the 3 recombinations 0.28 eV (22%) too high. In rev-vdW-DF2, 29 differences between them of over 0.2 eV (0.87 on average) were 58% off, and 86% had the right sign. So rev-vdW-DF2 missed our pass mark (0.2 eV and 25%, with differences under 50% off and 85% right in sign). RPBE met it. Trends between faces are barely tested. No measured case had a halogen, a precursor or a large ligand, or was on Mo or a silicide.", "A random 162 steps were searched again on PET-MAD alone, about three times as hard and from another seed. In rev-vdW-DF2 its top was over 0.1 eV lower (about 14% of a typical barrier) in 24, and that much higher in 11. Only 10 of the lower ones were converged saddles that lead to the products, and those were at most 0.5 eV lower.", "As a test of the program alone, VASP made r²SCAN+rVV10 single points on the same structures for 1099 steps of smaller fragments without spin. Its barriers differed from our DFT code's by a mean 0.004 eV (0.6% of their mean size), and by at most 0.03."], "outcome": "The top is a saddle that was converged on DFT's forces, with a negative curvature along its mode. DFT relaxations from its two sides gave the structures before and after it. Those could stop at 0.05 eV/Å, so either may be a shelf and no true minimum.", "top_above_the_reactants_eV": {"rev-vdW-DF2": 1.09, "r²SCAN+rVV10": 1.13, "optB88-vdW": 1.11, "RPBE": 1.19, "range": "0.10 eV, 9% of their mean size (0.04 eV without RPBE)"}, "reaction_energy_eV": {"rev-vdW-DF2": -0.77, "r²SCAN+rVV10": -0.93, "optB88-vdW": -0.79, "RPBE": -0.64, "range": "0.29 eV, 37% of their mean size (0.16 eV without RPBE)", "signs": "agree"}, "rates": {"about": "By transition-state theory, at kT/h over the highest in free energy of the top and the two sides, with no tunnelling, diffusion or count of equivalent paths. Where two fragments meet, a constant is per site, and is to be multiplied by both coverages. The adsorbate's atoms vibrate harmonically on a rigid slab, with imaginary modes and those under 50 cm⁻¹ raised to that, which understates the entropy of what is loosely bound.", "°C": [200, 300, 400], "forward": {"rev-vdW-DF2_zero_point_change_to_the_top_eV": -0.06, "rev-vdW-DF2_prefactor_over_the_top_at_300_°C_per_s": "7.4e+12", "log10_rate_constant_per_s": {"rev-vdW-DF2": [1.8, 3.8, 5.2], "r²SCAN+rVV10": [1.4, 3.5, 4.9], "optB88-vdW": [1.7, 3.7, 5.1], "RPBE": [0.8, 3.0, 4.5], "range": [1.0, 0.8, 0.7], "range_without_RPBE": [0.4, 0.3, 0.3]}}, "backward": {"rev-vdW-DF2_zero_point_change_to_the_top_eV": -0.04, "rev-vdW-DF2_prefactor_over_the_top_at_300_°C_per_s": "9.0e+12", "log10_rate_constant_per_s": {"rev-vdW-DF2": [-6.6, -3.1, -0.7], "r²SCAN+rVV10": [-8.6, -4.8, -2.2], "optB88-vdW": [-6.9, -3.4, -1.0], "RPBE": [-6.2, -2.8, -0.4], "range": [2.4, 2.0, 1.8], "range_without_RPBE": [2.0, 1.7, 1.5]}}}, "in_rev-vdW-DF2": {"apart": {"CNH*": "C to 1 Ni and 2 Si; N to 1 Ni", "C*": "C to 2 Ni and 2 Si", "NH*": "N to 1 Ni and 2 Si"}, "along_the_path": {"before": {"eV_against_the_top_on_the_structures_mesh": -1.07, "parting_C1–N2_Å": 1.37, "bonded": "C to 1 Ni and 2 Si; N to 1 Si"}, "top": {"eV_against_the_top_on_the_structures_mesh": 0.0, "parting_C1–N2_Å": 2.06, "bonded": "C to 2 Ni and 2 Si; N to 1 Ni and 1 Si"}, "after": {"eV_against_the_top_on_the_structures_mesh": -1.74, "parting_C1–N2_Å": 3.07, "bonded": "C to 2 Ni and 2 Si; N to 1 Ni and 2 Si"}}, "at_the_top": {"bonds_to_the_slab_Å": {"C1–Si(s)": [1.83, 1.99], "C1–Ni(s)": [1.93, 2.13], "N2–Si(s)": [1.75], "N2–Ni(s)": [2.08]}, "own_bonds_Å": {"N2–H3": 1.03}, "bader_charge_e": -2.33, "bader_charges_e": {"C1": -1.39, "N2": -1.32, "H3": 0.38}, "work_function_eV": {"clean": 5.01, "with_it": 4.81}, "d_band_centre_of_the_bonded_atoms_when_clean_eV": -1.94, "largest_move_of_a_slab_atom_Å": 0.34, "wavenumbers_cm-1": "274i 294 308 372 622 677 773 924 3365", "structure_Å": "C1 0.00 0.00 0.48; N2 0.93 -1.75 1.04; H3 0.83 -1.72 2.07; Ni(s) 0.16 -0.11 -1.64; Si(s) 1.49 0.99 0.07; Si(s) -0.49 -1.87 0.03; Ni(s) -1.87 0.01 0.01; Ni(s) 2.65 -2.42 0.09"}}, "run_times": ["a search for a fragment's poses with the learned potential PET-MAD (83 atoms): 283 s on 16 vCPUs (Intel Xeon).", "a search for a step's saddles with the learned potential PET-MAD (83 atoms): 723 s on 16 vCPUs (Intel Xeon).", "rev-vdW-DF2 search for a saddle and its ends in our DFT code, with the learned potential PET-MAD choosing the steps (83 atoms): 494 s on 16 vCPUs (AMD EPYC).", "rev-vdW-DF2 relaxation of a slab in our DFT code (80 atoms): 40 s on 16 vCPUs (Intel Xeon).", "rev-vdW-DF2 single point on a slab in our DFT code, with a search for lower electronic states, 3 runs (80 to 83 atoms): 25 to 288 s each on 16 vCPUs (AMD EPYC, Intel Xeon).", "r²SCAN+rVV10 single point on a slab in our DFT code, with a search for lower electronic states, 2 runs (80 to 83 atoms): 243 to 252 s each on 16 vCPUs (AMD EPYC, Intel Xeon).", "optB88-vdW single point on a slab in our DFT code, with a search for lower electronic states, 2 runs (80 to 83 atoms): 48 to 164 s each on 16 vCPUs (AMD EPYC, Intel Xeon).", "RPBE single point on a slab in our DFT code, with a search for lower electronic states, 2 runs (80 to 83 atoms): 28 to 51 s each on 16 vCPUs (AMD EPYC).", "searches for saddles and their ends with a learned potential, and not DFT (83 atoms): 11 s on one shared H100.", "rev-vdW-DF2 force constants of an adsorbate by finite differences in our DFT code (83 atoms): 378 s on 16 vCPUs (Intel Xeon)."]}